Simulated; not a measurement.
{"formula": "AgBiP2Se6", "space_group": "R-3", "property": "infrared spectrum", "method": {"name": "r²SCAN+rVV10, from the harmonic vibrations at Γ and the Born charges, with the response to a field in r²SCAN", "program": "dft", "known_error": "In our tests of r²SCAN on 200 measured infrared and Raman lines of 41 crystals, half of the frequencies were within 1.6% and nine in ten within 7%, soft ones worst, but no intensity was compared with a measurement."}, "notes": ["By symmetry, the optical modes are 10Ag + 10Eg, seen in Raman spectra alone; and 9Au + 9Eu, seen in infrared spectra alone.", "Only a few kinds of bond are examined in naming a mode's motion, so it may also stretch others.", "The lines are at their harmonic, transverse frequencies. Stability away from Γ wasn't calculated. Intensities are areas, averaged over directions and for a mole of the formula as it's written. A relative one has the largest as 100, and is null where symmetry forbids the line. Brackets give the direction of the field that is absorbed. Only the main shares of the kinetic energy are given.", "The values leave out spin–orbit coupling.", "The remaining notes are on the crystal's structure and ground state.", "r²SCAN+rVV10 puts Cu's and Ag's filled d levels too high, so such a compound's gap is typically 0.6 to 1.1 eV too narrow, and can close.", "With spin–orbit coupling a gap in r²SCAN+rVV10 is usually too narrow, so it needn't be nearer the real one than the gap without."], "caution": "Some of these results are doubtful; see the notes after them.", "values": {"infrared_active_lines": 18, "strongest_line_cm-1": 426, "its_intensity_km_per_mol": 1196, "total_intensity_km_per_mol": 2543, "highest_polar_longitudinal_frequency_cm-1": 454, "lines": [{"frequency_cm-1": 19, "symmetry": "Au (∥ c)", "relative_intensity": 0, "raman_active": false, "kinetic_energy": "Ag 48%, Se 32%, Bi 19%"}, {"frequency_cm-1": 22, "symmetry": "Eg", "relative_intensity": null, "raman_active": true, "kinetic_energy": "Se 46%, Bi 27%, Ag 21%"}, {"frequency_cm-1": 24, "symmetry": "Ag", "relative_intensity": null, "raman_active": true, "kinetic_energy": "Ag 61%, Se 26%"}, {"frequency_cm-1": 36, "symmetry": "Ag", "relative_intensity": null, "raman_active": true, "kinetic_energy": "Se 47%, Bi 41%"}, {"frequency_cm-1": 38, "symmetry": "Eu (⊥ c)", "relative_intensity": 5, "raman_active": false, "kinetic_energy": "Ag 55%, Se 38%"}, {"frequency_cm-1": 41, "symmetry": "Eg", "relative_intensity": null, "raman_active": true, "kinetic_energy": "Ag 56%, Se 32%"}, {"frequency_cm-1": 64, "symmetry": "Eu (⊥ c)", "relative_intensity": 3, "raman_active": false, "kinetic_energy": "Se 69%, Ag 19%"}, {"frequency_cm-1": 69, "symmetry": "Eg", "relative_intensity": null, "raman_active": true, "kinetic_energy": "Se 72%"}, {"frequency_cm-1": 74, "symmetry": "Au (∥ c)", "relative_intensity": 0, "raman_active": false, "kinetic_energy": "Se 56%, Ag 35%", "motion": "stretches Ag–Se"}, {"frequency_cm-1": 80, "symmetry": "Ag", "relative_intensity": null, "raman_active": true, "kinetic_energy": "Se 68%, Ag 26%", "motion": "stretches Ag–Se"}, {"frequency_cm-1": 85, "symmetry": "Eu (⊥ c)", "relative_intensity": 40, "raman_active": false, "kinetic_energy": "Bi 51%, Se 43%"}, {"frequency_cm-1": 91, "symmetry": "Au (∥ c)", "relative_intensity": 3, "raman_active": false, "kinetic_energy": "Se 50%, Bi 31%, P 19%"}, {"frequency_cm-1": 91, "symmetry": "Eg", "relative_intensity": null, "raman_active": true, "kinetic_energy": "Se 55%, Bi 39%"}, {"frequency_cm-1": 101, "symmetry": "Ag", "relative_intensity": null, "raman_active": true, "kinetic_energy": "Se 51%, Bi 24%, P 24%"}, {"frequency_cm-1": 111, "symmetry": "Au (∥ c)", "relative_intensity": 0, "raman_active": false, "kinetic_energy": "Se 86%", "motion": "bends P₂Se₆ groups"}, {"frequency_cm-1": 112, "symmetry": "Ag", "relative_intensity": null, "raman_active": true, "kinetic_energy": "Se 88%", "motion": "bends P₂Se₆ groups"}, {"frequency_cm-1": 112, "symmetry": "Eu (⊥ c)", "relative_intensity": 12, "raman_active": false, "kinetic_energy": "Se 93%", "motion": "bends P₂Se₆ groups"}, {"frequency_cm-1": 115, "symmetry": "Eg", "relative_intensity": null, "raman_active": true, "kinetic_energy": "Se 92%", "motion": "bends P₂Se₆ groups"}, {"frequency_cm-1": 119, "symmetry": "Eu (⊥ c)", "relative_intensity": 8, "raman_active": false, "kinetic_energy": "Se 83%", "motion": "bends P₂Se₆ groups"}, {"frequency_cm-1": 120, "symmetry": "Eg", "relative_intensity": null, "raman_active": true, "kinetic_energy": "Se 84%", "motion": "bends P₂Se₆ groups"}, {"frequency_cm-1": 139, "symmetry": "Au (∥ c)", "relative_intensity": 0, "raman_active": false, "kinetic_energy": "Se 98%", "motion": "bends P₂Se₆ groups"}, {"frequency_cm-1": 143, "symmetry": "Ag", "relative_intensity": null, "raman_active": true, "kinetic_energy": "Se 99%", "motion": "bends P₂Se₆ groups"}, {"frequency_cm-1": 145, "symmetry": "Eg", "relative_intensity": null, "raman_active": true, "kinetic_energy": "Se 92%", "motion": "bends P₂Se₆ groups"}, {"frequency_cm-1": 146, "symmetry": "Eu (⊥ c)", "relative_intensity": 12, "raman_active": false, "kinetic_energy": "Se 93%", "motion": "bends P₂Se₆ groups"}, {"frequency_cm-1": 158, "symmetry": "Eg", "relative_intensity": null, "raman_active": true, "kinetic_energy": "Se 93%", "motion": "bends P₂Se₆ groups"}, {"frequency_cm-1": 160, "symmetry": "Eu (⊥ c)", "relative_intensity": 0, "raman_active": false, "kinetic_energy": "Se 93%", "motion": "bends P₂Se₆ groups"}, {"frequency_cm-1": 182, "symmetry": "Au (∥ c)", "relative_intensity": 3, "raman_active": false, "kinetic_energy": "Se 80%", "motion": "bends P₂Se₆ groups"}, {"frequency_cm-1": 182, "symmetry": "Ag", "relative_intensity": null, "raman_active": true, "kinetic_energy": "Se 79%", "motion": "bends P₂Se₆ groups"}, {"frequency_cm-1": 212, "symmetry": "Ag", "relative_intensity": null, "raman_active": true, "kinetic_energy": "Se 96%", "motion": "stretches P–P"}, {"frequency_cm-1": 214, "symmetry": "Au (∥ c)", "relative_intensity": 0, "raman_active": false, "kinetic_energy": "Se 96%", "motion": "stretches P–P"}, {"frequency_cm-1": 297, "symmetry": "Ag", "relative_intensity": null, "raman_active": true, "kinetic_energy": "P 57%, Se 41%", "motion": "stretches P–Se symmetrically"}, {"frequency_cm-1": 298, "symmetry": "Au (∥ c)", "relative_intensity": 0, "raman_active": false, "kinetic_energy": "P 57%, Se 41%", "motion": "stretches P–Se symmetrically"}, {"frequency_cm-1": 426, "symmetry": "Eg", "relative_intensity": null, "raman_active": true, "kinetic_energy": "P 83%, Se 17%", "motion": "stretches P–Se antisymmetrically"}, {"frequency_cm-1": 426, "symmetry": "Eu (⊥ c)", "relative_intensity": 100, "raman_active": false, "kinetic_energy": "P 83%, Se 17%", "motion": "stretches P–Se antisymmetrically"}, {"frequency_cm-1": 437, "symmetry": "Eg", "relative_intensity": null, "raman_active": true, "kinetic_energy": "P 83%, Se 17%", "motion": "stretches P–Se antisymmetrically"}, {"frequency_cm-1": 438, "symmetry": "Eu (⊥ c)", "relative_intensity": 26, "raman_active": false, "kinetic_energy": "P 84%, Se 16%", "motion": "stretches P–Se antisymmetrically"}, {"frequency_cm-1": 453, "symmetry": "Ag", "relative_intensity": null, "raman_active": true, "kinetic_energy": "P 94%", "motion": "stretches P–Se symmetrically"}, {"frequency_cm-1": 454, "symmetry": "Au (∥ c)", "relative_intensity": 0, "raman_active": false, "kinetic_energy": "P 94%", "motion": "stretches P–Se symmetrically"}]}, "structure": {"cell": {"a": 6.665, "c": 40.044}, "sites": [["Ag", "6c", 0, 0, 0.0932], ["Bi", "6c", 0, 0, 0.4125], ["P", "6c", 0, 0, 0.2223], ["P", "6c", 0, 0, 0.2789], ["Se", "18f", 0.0009, 0.3746, 0.6274], ["Se", "18f", 0.0113, 0.6475, 0.8716]], "relaxed_in": "r²SCAN+rVV10", "starting_structure": "a measured one from the Crystallography Open Database"}, "measured": ["The measured highest Raman-active phonon that isn't an LO mode is 461 cm⁻¹, at room temperature, by Raman spectroscopy, on a thin flake (Ummah et al., Advanced Science, 2025).", "A measured frequency includes anharmonicity, which a harmonic one leaves out, and a mode that the measurement doesn't see can lie higher."], "ground_state": {"method": "r²SCAN+rVV10", "program": "dft", "energy_above_hull_meV_per_atom": 0, "magnetic_order": "none"}, "notes_on_the_results": {"notes": ["The Born charges, as means over directions and each element's atoms, are 1.44 for Ag, 4.80 for Bi, 1.93 for P and −1.68 for Se. A line's dipole needn't follow from the mean Born charges, since their principal values run from 0.69 to 1.82 for Ag, from 2.71 to 5.84 for Bi, from 0.06 to 2.92 for P and from −3.22 to −0.30 for Se.", "The lowest vibration at Γ, at 19 cm⁻¹, is too near zero to tell whether the crystal would distort.", "The remaining notes are on the crystal's structure and ground state.", "The ground state's band edges weren't searched for again with spin–orbit coupling, so its gap with that may be too wide."]}, "run_times": {"this_property": ["r²SCAN+rVV10 finite-difference Γ-point phonons with their ground state (20 atoms, 32 k-points): 3.7 min on 16 vCPUs (AMD EPYC).", "r²SCAN DFPT permittivity and Born charges with their ground state (20 atoms, 32 k-points, further k-points of its own for the field's response): 3.0 min on 16 vCPUs (AMD EPYC).", "Together these used 1.8 vCPU-hours."]}}